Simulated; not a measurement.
{"formula": "Ca2NCl", "space_group": "R-3m", "property": "lattice thermal conductivity", "of": {"temperature_K": 300}, "method": {"name": "the phonons' Boltzmann equation with three-phonon, four-phonon and isotope scattering, and wave-like tunnelling between branches, on forces from r²SCAN", "program": "Our DFT code, phono3py 4.13 and FourPhonon 1.3, with our own scripts for the force constants", "known_error": "In our test of r²SCAN near 300 K on 44 crystals that are bonded in three dimensions, it lay typically 13% above single crystals' measured values and 50% above polycrystals', and one in ten was off by a factor of 2."}, "notes": ["The crystal is taken as perfectly ordered, and any mixing of its elements on one kind of site, as in a solid solution, would usually lower the conductivity, and greatly if their masses differ widely.", "The conductivity is a mean over directions, for the perfect lattice as it is at 0 K, whether or not that survives to this temperature.", "The force constants were fitted to the forces in 108 randomly displaced supercells, with Born charges found by perturbation theory in our DFT code with r²SCAN.", "The strongest bonds set the cubic forces' share, which says little of a loosely held atom.", "The carriers' medians are weighted by the heat that each mode carries, and that of the free path needn't be the product of the other two. These medians follow whichever modes still carry the heat, so more scattering can raise them.", "The carriers' speed along a direction is only its part that way, and the figures that name no direction are of the mean.", "Branches are counted from the lowest at each wavevector.", "The phonons' mesh has 3,969 wavevectors, and a listed mode's share of the heat is that of all its equivalent wavevectors together. The modes nearest Γ also stand for the longer waves that the mesh misses, so their shares, and those of the lowest frequencies, depend on the mesh.", "Tunnelling between branches is in the conductivity, and is left out of the shares of the heat and of the medians.", "The grains' walls are taken to scatter every phonon. The values by axis within one grain have the bulk crystal's tunnelling.", "Wavevectors q are in the reciprocal axes of the conventional cell.", "The remaining notes are on the crystal's structure and ground state.", "The gap in r²SCAN is typically 20 to 30% too narrow, by our tests."], "structure": {"cell": {"a": 3.647, "c": 19.728}, "sites": [["Ca", "6c", 0, 0, 0.2713], ["N", "3a", 0, 0, 0], ["Cl", "3b", 0, 0, 0.5]], "relaxed_in": "r²SCAN", "starting_structure": "a calculated one from the Materials Project"}, "values": {"conductivity_W_per_m_K": 7.3, "conductivity_by_axis_W_per_m_K": {"a": 9.0, "b": 9.0, "c": 4.1}, "isotopically_pure_conductivity_W_per_m_K": 7.6, "conductivity_in_100_nm_grains_W_per_m_K": 5.9, "conductivity_by_axis_within_one_100_nm_grain_W_per_m_K": {"a": 7.3, "b": 7.3, "c": 3.1}, "frequency_below_which_heat_is_carried_in_100_nm_grains_cm-1": {"50%": 125, "90%": 244}, "percent_of_heat_by_the_lowest_three_branches_in_100_nm_grains": 66, "lattice_thermal_diffusivity_mm2_per_s": 3.8, "isochoric_heat_capacity_MJ_per_m3_K": 1.94, "heat_carriers": {"median_free_path_nm": 14, "median_speed_km_per_s": 3.3, "median_lifetime_ps": 4.3, "percent_of_heat_capacity_that_carries_half_the_heat": 4.6}, "heat_carriers_along_the_best_direction": {"median_speed_km_per_s": 2.4, "median_lifetime_ps": 3.9, "percent_of_heat_capacity_that_carries_half_the_heat": 3.5}, "heat_carriers_along_the_worst_direction": {"median_speed_km_per_s": 2.3, "median_lifetime_ps": 6.2, "percent_of_heat_capacity_that_carries_half_the_heat": 0.98}, "frequency_below_which_heat_is_carried_cm-1": {"50%": 112, "90%": 232}, "percent_of_heat_by_frequency_cm-1": {"0 to 50": 16, "50 to 100": 26, "100 to 150": 30, "150 to 200": 12, "200 to 250": 8, "250 to 300": 2, "300 to 350": 1, "over 350": 5}, "percent_of_heat_by_branch": {"1": 23, "2": 28, "3": 21, "4": 6, "5": 5, "6": 1, "7 to 12": 16}, "modes_that_carry_the_most_heat": [{"branch": 3, "at": "q = (1/21, 0, 0)", "equivalent_wavevectors": 6, "frequency_cm-1": 35, "speed_km_per_s": 6.8, "lifetime_ps": 38, "percent_of_heat": 3.6}, {"branch": 2, "at": "q = (1/21, 0, 0)", "equivalent_wavevectors": 6, "frequency_cm-1": 21, "speed_km_per_s": 4.1, "lifetime_ps": 68, "percent_of_heat": 2.3}, {"branch": 2, "at": "q = (0, 1/21, 1/3)", "equivalent_wavevectors": 6, "frequency_cm-1": 31, "speed_km_per_s": 4.0, "lifetime_ps": 39, "percent_of_heat": 1.2}, {"branch": 2, "at": "q = (1/21, 0, 1/3)", "equivalent_wavevectors": 6, "frequency_cm-1": 30, "speed_km_per_s": 4.0, "lifetime_ps": 33, "percent_of_heat": 1.0}, {"branch": 3, "at": "q = (1/21, 1/21, 0)", "equivalent_wavevectors": 6, "frequency_cm-1": 59, "speed_km_per_s": 6.5, "lifetime_ps": 15, "percent_of_heat": 1.0}, {"branch": 3, "at": "q = (0, 1/21, 1/3)", "equivalent_wavevectors": 6, "frequency_cm-1": 46, "speed_km_per_s": 6.0, "lifetime_ps": 11, "percent_of_heat": 0.8}, {"branch": 3, "at": "q = (2/21, 1/21, 0)", "equivalent_wavevectors": 12, "frequency_cm-1": 88, "speed_km_per_s": 6.0, "lifetime_ps": 7.3, "percent_of_heat": 0.7}, {"branch": 1, "at": "q = (1/21, 0, 1/3)", "equivalent_wavevectors": 6, "frequency_cm-1": 27, "speed_km_per_s": 3.6, "lifetime_ps": 28, "percent_of_heat": 0.7}], "heat_capacity_weighted_anharmonic_linewidth_percent_of_frequency": 1.9, "cubic_forces_at_classical_thermal_displacements_percent_of_harmonic": 16, "four_phonon_percent_of_heat_carrying_phonons_scattering": 11, "tunnelling_percent_of_conductivity": 2}, "ground_state": {"method": "r²SCAN", "program": "our DFT code", "energy_above_hull_meV_per_atom": 0, "magnetic_order": "none"}, "notes_on_the_results": {"notes": ["The conductivity would be 16% higher without four-phonon scattering, and 5% lower in the relaxation-time approximation.", "Our own correction for the longest sound waves, which phono3py's mesh samples poorly, gives 5% of the conductivity.", "By the fitted force constants, the lowest optical mode at Γ is 132 cm⁻¹, moving the atoms mostly perpendicular to c, with 73% of its kinetic energy on Cl and 25% on Ca; and the lowest mode of the waves that double the cell, at q = (0, 0, 3/2), is 71 cm⁻¹, moving the atoms mostly perpendicular to c, with 87% of its kinetic energy on Ca and 13% on N.", "A separate calculation of its harmonic spectrum, by frozen waves, found no imaginary mode at its own wavevectors.", "The remaining notes are on the crystal's structure and ground state.", "An estimate puts this formula's other structure higher. It rests on a stored DFT result in ABINIT's r²SCAN, shifted by a fit to the scale of our DFT code's r²SCAN. Only the shift depends on a structure that a learned potential relaxed."]}, "run_times": {"this_property": ["Drawing of randomly displaced supercells: 1 s on 4 vCPUs (AMD EPYC).", "Our DFT code, r²SCAN single point, 110 runs: from 6 s (16 atoms, 2×2×2 k-mesh) to 29 s (32 atoms, 2×2×2 k-mesh) on 4 vCPUs (AMD EPYC), summing to 25 min.", "Our DFT code, r²SCAN single point, 2 runs (32 atoms, 18 k-points): 12 to 13 s each on 16 vCPUs (AMD EPYC).", "Our DFT code, r²SCAN DFPT permittivity and Born charges with their ground state (4 atoms, 242 k-points, further k-points of its own for the field's response): 10 s on 4 vCPUs (AMD EPYC).", "phono3py and FourPhonon, phonon Boltzmann transport with three-phonon scattering and randomly sampled four-phonon processes, after a fit of force constants to given forces (4 atoms, 3,969 three-phonon q-points): 3.8 min on 16 vCPUs (Intel Xeon).", "Together these used 2.8 vCPU-hours."]}}